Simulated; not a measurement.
{"formula": "InSe3", "space_group": "P1", "property": "point defect", "of": {"defect": "O on Se's site", "site": ["Se", "1a", 0.5559, 0.9015, 0.8641]}, "method": {"name": "HSE06 supercell at one k-point, with the atoms held where r²SCAN+rVV10 left them after a search in PBEsol, and corrected for its size", "program": "VASP 6.6.1, with our DFT code for the band gap and the permittivities, and pydefect 0.10.1 for the correction", "known_error": "This sort of defect wasn't checked systematically, but donors' levels deeper than 0.1 eV were 0.3 eV from measured ones on average, and anion vacancies' 0.5 eV; it binds localised holes less deeply than our study in r²SCAN, by up to 2 eV in the widest gaps."}, "notes": ["An electron that might trap itself beside it wasn't sought. Only the nearest neighbours are listed, so longer bonds may be left out."], "caution": "Some of these results are doubtful; see the notes after them.", "structure": {"cell": {"a": 4.102, "b": 7.622, "c": 8.078, "alpha": 67.22, "beta": 84, "gamma": 81}, "sites": [["In", "1a", 0, 0, 0], ["In", "1a", 0.4339, 0.4613, 0.7293], ["Se", "1a", 0.2597, 0.8247, 0.5396], ["Se", "1a", 0.4144, 0.5359, 0.2465], ["Se", "1a", 0.4706, 0.2672, 0.5252], ["Se", "1a", 0.5559, 0.9015, 0.8641], ["Se", "1a", 0.9059, 0.3609, 0.9621], ["Se", "1a", 0.9793, 0.7258, 0.347]], "relaxed_in": "r²SCAN+rVV10", "starting_structure": "a calculated one from the Alexandria database"}, "values": {"host_band_gap_eV": 1.4, "stable_charges": null, "transition_levels": [{"charges": "+1/0", "above_valence_band_eV": null, "below_conduction_band_eV": null}, {"charges": "0/-2", "above_valence_band_eV": null, "below_conduction_band_eV": null}]}, "ground_state": {"method": "r²SCAN+rVV10", "program": "our DFT code", "energy_above_hull_meV_per_atom": 85, "magnetic_order": "none"}, "notes_on_the_results": {"notes": ["Charges from +2 to −2 were calculated, in a supercell of 48 atoms whose images lie 10.9 Å apart. There, at one mean-value k-point, away from Γ, VASP relaxed 21 defect structures with PBEsol, and then, with r²SCAN+rVV10, the best at each charge that the defect held. A relaxation stops, often at its first step in the second functional, once it is predicted to gain under 4 meV more in the first or 8 meV in the second, and that gain is counted. One that runs out of steps may have up to 50 meV left. The size correction (after Kumagai and Oba) uses a static permittivity of 8.7 to 19.7 by axis. Of three sites it is on the one that is lowest at a charge of 0, by 0.06 and 0.90 eV in PBEsol. Its other charges were started only there, and on another site its levels may differ. Of the six sites that Se has, only three were calculated.", "VASP then ran HSE06 on four of the defect's structures and on the perfect cell, with the atoms held. Those are the states that were stable in r²SCAN or might become so, and the hybrid hasn't tested any other charge. The valence-band top is the perfect cell's highest level, moved by r²SCAN's step from its k-point to the true top, and the gap of 1.4 eV is HSE06's by our DFT code.", "As the Fermi level rises through the gap, the defect's charge seems to go from +1 to 0, then −2. (+1/0) isn't settled, and came out 0.12 eV above the valence-band top and 1.28 eV below the conduction-band bottom. (0/−2) isn't settled: at a charge of −1, its hole might trap itself in so polar a crystal, and no distortion that would trap it was calculated. Whatever that state's energy, the charges 0 and −2 cross 1.03 eV above the valence-band top and 0.37 eV below the conduction-band bottom. The charge of 0 may not be stable at all, since the state at a charge of −1 may lie lower.", "Counting from the valence-band top, the study from r²SCAN+rVV10's energies, in the same gap, has (+1/0) at 0.15 eV; (0/−2) unsettled at 0.90 eV. That study's energy at a charge of +1 isn't plain r²SCAN's, whose self-interaction tends to spread a carrier. The trapped hole's energy is taken from its orbital, as calculated in the same structure without that carrier.", "At a charge of 0, it has 3 In at 2.06 to 2.41 Å and 1 Se at 3.08 Å, where Se had 2 In at 2.56 Å and 1 Se at 3.06 Å, and lies 1.5 Å off the site. At a charge of +1, with one unpaired electron and 79% of the atoms' spin on three Se, it has 3 In at 2.07 to 2.38 Å and 1 Se at 3.05 Å, where Se had 2 In at 2.56 Å and 1 Se at 3.06 Å, and lies 1.5 Å off the site. At a charge of −2, it has 3 In at 2.02 to 2.28 Å and 1 Se at 3.15 Å, where Se had 2 In at 2.56 Å and 1 Se at 3.06 Å, and lies 1.6 Å off the site, and one Se atom has moved 1.3 Å towards the defect's site.", "The remaining notes are on the crystal's structure and ground state.", "Another structure of this formula, one from Alexandria in space group P1 too but with its atoms arranged differently, lies 22 meV per atom below the crystal.", "At its size, the gap in r²SCAN+rVV10 is typically 20 to 40% too narrow, by our tests, and can be under half the real one."]}, "run_times": {"this_property": ["Our DFT code, r²SCAN single point (8 atoms, 48 k-points): 16 s on 4 vCPUs (AMD EPYC).", "Our DFT code, r²SCAN single point (8 atoms, 180 k-points): 14 s on 16 vCPUs (AMD EPYC).", "Our DFT code, r²SCAN single point with band energies (8 atoms, 96 k-points, bands at 298 k-points): 22 s on 16 vCPUs (AMD EPYC).", "Our DFT code, r²SCAN single point with band energies (8 atoms, 96 k-points, bands at 22 k-points): 32 s on 4 vCPUs (AMD EPYC).", "Our DFT code, HSE06 single point with band energies (8 atoms, 72 k-points, bands at 5 k-points): 6.3 min on 16 vCPUs (Intel Xeon).", "Our DFT code, r²SCAN single point with band energies (8 atoms, 96 k-points, bands at 4 k-points): 28 s on 4 vCPUs (Intel Xeon).", "Our DFT code, r²SCAN DFPT Γ-point phonons, permittivity and Born charges with their ground state (8 atoms, 96 k-points, further k-points of its own for the field's response): 4.1 min on 16 vCPUs (Intel Xeon).", "pydefect, finite-size charge corrections, 32 runs: 2 to 4 s each on 4 vCPUs, summing to 72 s.", "Its runs, timed or not, include those on the perfect crystal, and the semilocal search for the defect's structures."]}}